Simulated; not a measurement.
{"formula": "CsRb2BAs2", "space_group": "C2/c", "property": "relaxed structure and formation energy", "method": {"name": "r²SCAN+rVV10", "program": "dft", "known_error": "On compounds with a large volume per atom in our tests, it missed measured formation enthalpies by 0.06 eV per atom and volumes by 1.7% on average. Its competing phases and elements may have used any of our builds. Put on one zero, their energies agreed within 0.13 meV per atom in nine of ten, but about one magnetic run in fifty ended in another state."}, "notes": ["A learned potential took the relaxation's first steps, and DFT finished it. No distortion of lower symmetry was looked for, except any that an order of spins or orbitals brings, so the crystal may be unstable against one.", "The hull is built from a list of measured and predicted phases of these elements, in the same method. Most of those were relaxed by a learned potential and then loosely by DFT, which in a few left the potential's cell as it was.", "Our list of phases has no other structure of this formula, so none was compared.", "The gap in r²SCAN+rVV10 is typically 20 to 30% too narrow, by our tests."], "values": {"formation_energy_eV_per_atom": -0.517, "energy_above_hull_meV_per_atom": 1, "cohesive_energy_eV_per_atom": 2.99, "band_gap_eV": 1.82, "gap_is_direct": false, "least_direct_gap_eV": 2.2, "density_g_per_cm3": 3.63, "volume_Å3_per_atom": 35.37, "magnetic_order": "none", "dimensions_of_bonding": 3, "is_polar": false, "nearest_neighbours_Å": {"B–As": 1.87, "Rb–B": 3.25, "Cs–B": 3.53}, "neighbours": {"Cs": "1 B at 3.53 Å, 6 As (2 at 3.68, 2 at 3.69 and 2 at 4.01 Å) and 6 Rb (2 at 3.70, 2 at 4.40 and 2 at 4.42 Å)", "Rb": "2 B at 3.25 and 3.52 Å, 6 As at 3.53 to 4.18 Å, 3 Cs (1 at 3.70, 1 at 4.40 and 1 at 4.42 Å) and 1 Rb at 3.74 Å [1 more Rb at 4.42 Å]", "B": "2 As at 1.87 Å (179° apart), 4 Rb (2 at 3.25 and 2 at 3.52 Å) and 1 Cs at 3.53 Å", "As": "1 B at 1.87 Å, 5 Rb at 3.53 to 3.78 Å and 3 Cs (1 at 3.68, 1 at 3.69 and 1 at 4.01 Å)"}, "lowest_mixture_of_other_formulas": [{"formula": "Rb3BAs2", "space_group": "C2/c", "share_of_atoms": 0.667, "formation_energy_eV_per_atom": -0.5, "structure_is_from": "the Materials Project"}, {"formula": "Cs3BAs2", "space_group": "C2/c", "share_of_atoms": 0.333, "formation_energy_eV_per_atom": -0.554, "structure_is_from": "the Materials Project"}], "energy_above_that_mixture_meV_per_atom": 1}, "structure": {"cell": {"a": 9.987, "b": 9.265, "c": 9.821, "beta": 110.89}, "sites": [["Cs", "4e", 0, 0.1579, 0.25], ["Rb", "8f", 0.2094, 0.4477, 0.9832], ["B", "4e", 0, 0.7771, 0.25], ["As", "8f", 0.1234, 0.225, 0.6452]], "relaxed_in": "r²SCAN+rVV10", "before_relaxation": {"source": "a calculated one, made by putting other elements into a structure from the Materials Project or the Crystallography Open Database and relaxing it with the learned potential PET-OMat", "space_group": "C2/c", "cell": {"a": 10.211, "b": 9.67, "c": 9.843, "beta": 111.03}, "sites": [["Cs", "4e", 0, 0.1495, 0.25], ["Rb", "8f", 0.2012, 0.4463, 0.9774], ["B", "4e", 0, 0.7812, 0.25], ["As", "8f", 0.1292, 0.222, 0.6521]]}}, "notes_on_the_results": {"notes": ["The formation energy is relative to bcc Cs, bcc Rb, α-rhombohedral B and grey As.", "No moments survive from a start with parallel spins.", "The band gap is indirect, from the zone-boundary point k = (1, 0, 0) to Γ. The least direct gap lies at a point near k = (0.57, 0, −0.43). Here k is in the reciprocal axes of the conventional cell."]}, "run_times": {"relaxation_and_ground_state": ["The learned potential PET-MAD, first guess at the structure, which DFT may not use (12 atoms): 13 s on 4 vCPUs (Intel Xeon).", "r²SCAN+rVV10 single point (12 atoms, 24 k-points, spin-polarised): 14 s on 4 vCPUs (Intel Xeon 6975P-C).", "r²SCAN+rVV10 relaxation, 2 runs (12 atoms): 20 s (24 k-points, 6 steps) and 50 s (96 k-points, 2 steps) on 4 vCPUs (Intel Xeon).", "r²SCAN+rVV10 single point with band energies, 3 runs (12 atoms, 30 k-points): from 10 s (bands at 18 k-points) to 21 s (bands at 78 k-points) on 4 vCPUs (AMD EPYC 9R45), summing to 43 s.", "Together these used 9.3 vCPU-minutes."]}}